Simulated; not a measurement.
{"formula": "NaZnCo2F8", "space_group": "Cmmm", "property": "refractive index and optical absorption", "method": {"name": "r²SCAN+U by independent particles, moved to HSE06's gap, without excitons, local fields, phonons or spin–orbit coupling", "program": "dft", "known_error": "Our tests don't cover a spectrum that fails its checks."}, "notes": ["HSE06 can hold up moments and open a false gap in a compound that is really a metal, as many with one d electron or a mixed valence are.", "The remaining notes are on the crystal's structure and ground state.", "In our tests on five chlorides and bromides, the gap in r²SCAN with a U was up to 1.5 eV too narrow. We have tested no fluoride, whose gap may be several eV too narrow.", "r²SCAN+U can choose the wrong magnetic order, or give one to a crystal that really has none."], "caution": "Some of these results are doubtful; see the notes after them.", "structure": {"cell": {"a": 6.595, "b": 6.8, "c": 6.331}, "sites": [["Na", "2a", 0, 0, 0], ["Zn", "2d", 0, 0, 0.5], ["Co", "4l", 0, 0.5, 0.2504], ["F", "4i", 0, 0.323, 0], ["F", "4j", 0, 0.3079, 0.5], ["F", "8o", 0.2101, 0, 0.2708]], "relaxed_in": "r²SCAN+U (U = 2.3 eV on Co)", "starting_structure": "a calculated one from the Alexandria database"}, "values": {"refractive_index_at_589_nm": null, "onset_of_direct_absorption_at_1_per_μm_eV": null}, "ground_state": {"method": "r²SCAN+U", "program": "dft", "energy_above_hull_meV_per_atom": 29, "magnetic_order": "antiferromagnetic"}, "notes_on_the_results": {"notes": ["The unshifted direct gap is under 0.15 eV. The dipoles grow as one over that gap, and a shift doesn't shrink them, so the absorption near the edge can be far too high. So none of the figures in these notes is given as a value.", "Optical spectrum by independent particles, in the DFT code with r²SCAN+U, without excitons, local fields, phonons or spin–orbit coupling. Every transition is moved up by 0.43 eV, which makes the least direct gap 0.58 eV, as in HSE06. That is also its band gap, to within 0.02 eV.", "The transition across r²SCAN+U's least direct gap is weak: its Kane energy 2|p|²/m is 0.01 eV, as a mean over polarisations (0.00 along a, 0.00 along b and 0.04 along c). No transition at that point up to 3.0 eV higher has a mean Kane energy of 1 eV. But absorption is strong just above that gap, from transitions at other k-points, so this one doesn't describe the edge, which is given no Kane energy.", "Averaged over polarisations, absorption reaches 1 per μm (10⁴ cm⁻¹) at 0.58 eV, which is 0.01 eV above the band gap of 0.57 eV, and 10 per μm at 0.59 eV. At 589 nm (2.10 eV) it is 0.15 per μm.", "Some polarisation reaches 1 per μm at 0.58 eV, and each has done so by 2.72 eV. But they don't all reach it at once until 3.29 eV, so no spread is given. By axis, it is first reached at 0.58 eV along a, 2.71 eV along b and 0.58 eV along c.", "Up to 8 eV, the mean ε₂, smoothed by 0.1 eV, has 7 peaks, of which the lowest in energy and the most prominent are 13 at 0.6 eV, 0.42 at 2.6 eV, 0.48 at 3.3 eV and 1.4 at 5.6 eV.", "With the ions held, the mean permittivity is 6.05 in the static limit, for a long-wave index of 2.46 and a birefringence of 2.065. At 589 nm the mean refractive index is 1.52 (1.72 along a, 1.57 along b and 1.21 along c), with a birefringence of 0.508. That photon's energy lies above the direct gap, so the index there is the real part of a complex one, and can change fast with the wavelength. The mean index rises by 0.1854 from 656 to 486 nm, for an Abbe number of 2.8, which doesn't count, since the crystal absorbs at or near those wavelengths.", "Sunlight (AM1.5G) offers 64.0 mA/cm² above the band gap of 0.57 eV, of which a film 500 nm thick on a mirror, with no reflection at its front, absorbs 22.1. With only the radiative loss of a perfect absorber with that gap, the film's efficiency would be 5.6%.", "The shift exceeds the gap that it corrects, so the strength of the absorption near the edge is uncertain. In a magnet one shift for all transitions is crude, and those within an ion's own shell, which colour many such crystals, are missing."]}, "run_times": {"this_property": ["HSE06 single point with band energies, 3 runs (24 atoms, 36 k-points, spin-polarised): from 61 s to 82 s (both of those: bands at 7 k-points) on 16 vCPUs (Intel Xeon), summing to 3.5 min.", "PBEsol+U single point, 2 runs (24 atoms, 3×3×3 k-mesh, spin-polarised): 11 to 19 s each on 4 vCPUs (Intel Xeon).", "PBEsol+U search for the lowest filling of the orbitals (24 atoms, 3×3×3 k-mesh, spin-polarised, light settings): 89 s on 4 vCPUs (Intel Xeon).", "r²SCAN+U single point with independent-particle optics (24 atoms, 128 k-points, 196 bands, k·p interpolation between the k-points, spin-polarised): 73 s on 16 vCPUs (Intel Xeon).", "r²SCAN+U single point with independent-particle optics (24 atoms, 128 k-points, 1 k-point for the optics, 48 empty bands, spin-polarised): 33 s on 16 vCPUs (Intel Xeon).", "Together these used 92 vCPU-minutes."]}}